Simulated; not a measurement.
{"formula": "CrRh", "space_group": "Pmma", "property": "Bader charges", "method": {"name": "r²SCAN, with Bader's analysis of the density", "program": "our DFT code", "known_error": "In our tests on over 100 crystals, our DFT code's and VASP's mean charges of an element differed by 0.01 e in the median, and by about 0.3 e at most, in perchlorates, where our DFT code's match a calculation with all the electrons."}, "notes": ["A Bader charge is not an oxidation state: in a salt it's usually smaller, and in an alloy it also counts how the atoms share the space.", "Our own script averages the atoms' charges, and gives any maximum of the density on a bond between two like atoms of a non-metal or metalloid to those atoms.", "Electrons between the atoms, as in an electride, count as an atom's unless the density has a maximum there.", "The remaining notes are on the crystal's structure and ground state.", "r²SCAN can give a metal moments that are too large, or that the real one lacks, and can choose the wrong order.", "r²SCAN's large moments on Cr made several metals' volumes over 5% too large in our tests."], "caution": "The crystal's structure or ground state is in some doubt; see the notes after the results.", "structure": {"cell": {"a": 4.297, "b": 2.736, "c": 4.591}, "sites": [["Cr", "2e", 0.25, 0, 0.1794], ["Rh", "2f", 0.25, 0.5, 0.6856]], "relaxed_in": "r²SCAN", "starting_structure": "a calculated one from the Alexandria database"}, "values": {"mean_charges_e": {"Cr": 0.82, "Rh": -0.82}, "mean_basin_volumes_Å3": {"Cr": 10.2, "Rh": 16.7}}, "ground_state": {"method": "r²SCAN", "program": "our DFT code", "energy_above_hull_meV_per_atom": 0, "magnetic_order": "antiferromagnetic"}, "notes_on_the_results": {"notes": ["The remaining notes are on the crystal's structure and ground state.", "In its magnetic order, a distortion strains the crystal by up to 0.7% and shifts atoms by up to 0.04 Å, which is averaged out in the structure that is given."]}, "run_times": {"this_property": ["Our DFT code, r²SCAN single point with Bader charges (8 atoms, 2,048 k-points, spin-polarised): 71 s on 16 vCPUs (AMD EPYC)."]}}